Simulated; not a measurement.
{"material": "amorphous Ge₂₅Sb₉Se₆₁Te₅", "family": "selector and phase-change alloys", "design": {"base": "Se", "second": "Ge", "second_percent": 25, "third": "Sb", "third_percent": 9, "fourth": "Te", "fourth_percent": 5}, "nominal_atomic_percent": {"Ge": 25.0, "Sb": 9.0, "Se": 61.0, "Te": 5.0}, "method": "One cell of this glass, which learned potentials quenched from the melt and DFT then relaxed. One cell's values scatter about the glass's. The melts were cooled under a load, which was chosen to bring six trial glasses near their measured densities. So fast a quench leaves more disorder than a real glass has, and the composition may really crystallise or unmix. VASP then calculated the cells in r²SCAN+rVV10 at one k-point, without spin. A cell counts as relaxed if no force is over 0.15 eV/Å. A learned potential proposes how the ions follow a strain or a field, and directions in which it slides are pinned. That can leave one cell's modulus a fifth too high. The moduli are Voigt's averages, an upper bound. Neighbours are counted within 0.4 Å of the sum of their covalent radii but not across four-membered rings, and their means are over the atoms. The mean bond length averages each kind of bond's median. The formation energy is from the elements' crystals and molecules, whose runs had their own cutoff and k-meshes, with no correction. The electrons' responses are plain r²SCAN's. The spectrum is of independent electrons on a finer mesh, with the empty bands raised by HSE06's shift. Tauc's line is fitted where α is 100,000 to 400,000 per cm. The index is at 1550 nm, from that spectrum alone. The index leaves out the defects' absorption, below the Tauc gap or under 0.25 eV in r²SCAN. A nearly gapless cell's index can be a fifth from the others'.", "check_against_measurements": {"summary": "Against measurements on chalcogenide films and glasses, this method's mean error, and its root-mean-square error in a change, were: density 3% low and 4% (32 cases, and 1 with no value); Young's modulus 14% low and 20% (32 cases); index 7% high and 11% (18 cases); dielectric constant κ 4% high and 24% (8 cases, and 2 with no value); Tauc gap 22% low and 29% (27 cases). Over amorphous materials of all sorts, they were 1% high and 2% for 50 bond lengths, and 1% high and 13% for 53 coordination numbers. Between like materials the Tauc gap did no better than predicting no change. There were too few cases to judge dielectric constant κ. No formation energy or thermal conductivity was compared.", "properties": {"density": {"bar": "met", "least_change_taken_as_resolved": "10%"}, "Young's modulus": {"bar": "missed, with an error in a change of 20%, against a bar of 13% and 44% for predicting no change", "least_change_taken_as_resolved": "22%"}, "refractive index": {"bar": "missed, with an error in a change of 11%, against a bar of 3.5% and 22% for predicting no change", "least_change_taken_as_resolved": "13%"}, "mean bond length": {"bar": "missed, with an error in a change of 2.7% among films, against a bar of 2% and 22% for predicting no change", "least_change_taken_as_resolved": "4%"}, "mean coordination number": {"bar": "missed, with an error in a change of 13% (15% among films), against a bar of 10% and 69% for predicting no change", "least_change_taken_as_resolved": "17%"}}, "failed": {"Tauc gap, between like materials": "an error in a change of 29%, against a bar of 9% and 24% for predicting no change"}}, "atoms_in_the_cell": {"Ge": 25, "Sb": 8, "Se": 60, "Te": 5}, "density_g_per_cm3": 4.532, "youngs_modulus_gpa": 15.076, "mean_coordination": 2.612, "mean_bond_length_angstrom": 2.456, "formation_energy_ev_per_atom": -0.171, "static_dielectric_constant": 10.775, "refractive_index": 2.74, "tauc_gap_ev": 1.58, "bulk_modulus_gpa": 13.509, "shear_modulus_gpa": 5.737, "electronic_dielectric_constant": 7.173, "hse06_gap_between_levels_at_gamma_ev": 1.355, "failures": [], "structure_from_the_learned_potential": {"cubic_cell_side_angstrom": 14.342, "positions_angstrom": {"Ge": [[0.684, 5.182, 12.507], [2.35, 13.332, 1.561], [1.942, 6.339, 6.097], [11.562, 6.173, 3.474], [13.333, 2.369, 10.924], [4.98, 13.506, 10.309], [10.696, 7.93, 12.438], [2.412, 8.481, 2.617], [3.21, 6.978, 12.041], [11.824, 5.71, 14.195], [1.768, 11.822, 8.66], [6.907, 10.559, 5.789], [4.728, 7.405, 0.931], [7.108, 2.665, 5.809], [12.137, 13.401, 9.673], [2.173, 8.768, 8.967], [0.281, 4.874, 4.945], [6.575, 2.222, 9.374], [9.261, 12.832, 0.466], [2.401, 0.14, 6.665], [3.755, 3.221, 7.304], [6.202, 4.231, 2.545], [9.849, 1.63, 10.614], [13.522, 13.309, 3.437], [9.166, 1.767, 0.196]], "Sb": [[13.574, 9.324, 4.235], [9.667, 9.592, 0.967], [6.852, 7.454, 8.108], [10.639, 8.395, 8.648], [4.527, 1.907, 0.834], [7.497, 13.383, 3.991], [12.551, 2.38, 3.183], [4.935, 12.435, 13.514]], "Se": [[0.924, 7.551, 12.389], [7.631, 3.746, 7.872], [6.659, 5.996, 1.015], [9.865, 13.608, 10.355], [8.958, 11.65, 5.244], [11.131, 4.429, 5.139], [7.436, 4.654, 4.49], [8.591, 8.757, 13.095], [14.153, 4.503, 10.393], [4.597, 13.94, 2.053], [0.333, 13.097, 7.252], [8.102, 14.219, 13.335], [11.397, 2.283, 12.312], [11.042, 8.398, 3.927], [0.53, 9.692, 1.912], [12.004, 8.973, 10.799], [5.381, 12.237, 5.138], [7.845, 2.704, 11.332], [6.84, 8.498, 4.563], [4.869, 8.276, 13.073], [13.778, 4.343, 0.002], [9.572, 10.789, 8.497], [0.618, 0.811, 11.588], [8.601, 7.287, 9.973], [1.505, 12.892, 3.768], [2.413, 11.783, 14.119], [12.103, 11.469, 3.654], [13.913, 6.348, 3.211], [13.55, 13.274, 11.665], [7.687, 11.327, 1.395], [6.705, 14.241, 8.849], [2.338, 8.416, 5.007], [2.855, 13.88, 9.228], [4.373, 3.005, 9.629], [4.097, 5.434, 6.45], [0.635, 7.205, 7.944], [4.543, 0.412, 12.29], [12.485, 0.492, 4.959], [8.573, 0.852, 5.663], [10.383, 5.151, 1.672], [3.96, 3.544, 2.762], [1.554, 2.448, 7.295], [1.38, 1.042, 0.885], [0.716, 2.91, 3.707], [11.054, 11.484, 14.116], [12.293, 8.041, 14.274], [3.87, 7.325, 9.792], [10.445, 2.582, 8.488], [7.034, 2.108, 1.735], [2.638, 6.436, 1.472], [6.586, 10.062, 8.102], [4.614, 9.375, 2.277], [1.074, 10.344, 10.4], [4.931, 1.741, 5.858], [10.137, 0.159, 1.963], [12.893, 4.867, 6.618], [10.604, 5.557, 12.196], [3.149, 10.347, 7.479], [13.143, 9.746, 7.404], [5.154, 11.32, 11.086]], "Te": [[8.734, 7.544, 6.042], [13.203, 0.283, 1.095], [11.714, 11.784, 7.491], [12.741, 1.425, 8.513], [3.168, 4.466, 12.768]]}}, "structure_relaxed_by_dft": {"cubic_cell_side_angstrom": 14.41, "positions_angstrom": {"Ge": [[0.485, 5.23, 12.592], [2.506, 13.868, 1.197], [1.909, 6.331, 6.087], [11.657, 6.385, 3.576], [13.201, 2.43, 11.117], [5.031, 13.343, 10.315], [10.674, 7.913, 12.251], [2.395, 8.483, 2.614], [3.167, 6.913, 12.057], [11.675, 5.801, 14.3], [1.724, 11.861, 8.804], [6.703, 10.711, 5.715], [4.786, 7.388, 0.984], [7.0, 2.673, 5.915], [12.082, 13.424, 9.837], [2.122, 8.766, 8.962], [0.375, 4.781, 4.875], [6.501, 1.996, 9.403], [9.474, 12.84, 0.911], [2.322, 0.145, 6.941], [3.658, 3.209, 7.403], [6.554, 4.29, 2.643], [9.75, 1.509, 10.725], [13.87, 13.514, 3.406], [9.811, 1.685, 1.225]], "Sb": [[13.751, 9.489, 4.317], [9.501, 9.494, 0.751], [6.95, 7.415, 7.736], [10.66, 8.285, 8.404], [4.717, 2.075, 0.556], [7.352, 13.617, 4.045], [13.089, 2.414, 3.023], [4.752, 12.062, 13.471]], "Se": [[0.908, 7.581, 12.491], [7.529, 3.643, 8.035], [6.896, 6.296, 1.338], [9.775, 13.563, 10.422], [8.775, 11.733, 5.109], [11.035, 4.847, 5.33], [7.442, 4.731, 4.783], [8.788, 9.256, 12.646], [13.914, 4.597, 10.513], [4.861, 14.033, 1.581], [0.265, 13.134, 7.422], [8.817, 0.16, 13.912], [11.272, 2.157, 12.45], [11.315, 8.718, 3.591], [0.531, 9.743, 1.966], [12.139, 8.518, 10.519], [5.136, 12.359, 5.247], [7.68, 2.426, 11.427], [6.641, 8.711, 4.377], [4.971, 8.019, 13.089], [13.615, 4.397, 0.007], [9.577, 10.696, 8.522], [0.453, 0.848, 11.765], [8.628, 7.136, 9.661], [1.823, 13.254, 3.427], [2.12, 12.311, 13.853], [12.451, 11.75, 4.051], [13.986, 6.331, 3.248], [13.466, 13.387, 11.849], [7.652, 11.343, 1.203], [6.596, 14.127, 8.676], [2.606, 8.346, 5.005], [2.786, 13.903, 9.521], [4.309, 2.813, 9.705], [4.035, 5.429, 6.609], [0.586, 7.206, 7.928], [5.242, 14.396, 12.413], [13.082, 0.712, 4.985], [8.44, 0.842, 5.839], [10.407, 5.305, 1.845], [4.314, 3.605, 2.62], [1.438, 2.485, 7.437], [2.071, 1.699, 0.553], [1.188, 3.045, 3.496], [11.251, 11.391, 0.334], [12.241, 8.098, 14.119], [3.899, 7.45, 9.858], [10.348, 2.481, 8.599], [7.433, 2.235, 1.905], [2.701, 6.393, 1.534], [6.545, 10.002, 8.009], [4.472, 9.522, 2.054], [0.98, 10.285, 10.437], [4.792, 1.776, 5.875], [9.989, 14.094, 2.86], [13.041, 4.555, 6.529], [10.276, 5.55, 12.418], [3.09, 10.418, 7.539], [13.125, 9.853, 7.441], [4.964, 11.099, 10.963]], "Te": [[8.735, 7.9, 5.601], [13.274, 0.278, 1.157], [11.662, 11.859, 7.598], [12.676, 1.416, 8.72], [2.932, 4.381, 12.71]]}}, "run_times": ["melt and quench on a learned NEP in LAMMPS, and an anneal on PET-MAD-S 1.6, 6 runs (98 to 102 atoms): 787 to 968 s each on 4 vCPUs (AMD EPYC, Intel Xeon).", "r²SCAN+rVV10 relaxation in VASP, 6 runs (98 to 102 atoms): 492 to 1,475 s each on 16 vCPUs (AMD EPYC, Intel Xeon).", "r²SCAN response to a field in VASP, 4 runs (98 to 102 atoms): 1,238 to 4,480 s each on 16 vCPUs (AMD EPYC, Intel Xeon).", "r²SCAN+rVV10 force constants in VASP, 4 runs (98 to 102 atoms): 678 to 826 s each on 16 vCPUs (AMD EPYC).", "r²SCAN+rVV10 elastic constants in VASP, 6 runs (98 to 102 atoms): 707 to 1,799 s each on 16 vCPUs (AMD EPYC, Intel Xeon).", "HSE06 levels in VASP, 4 runs (98 to 102 atoms): 159 to 400 s each on 16 vCPUs (AMD EPYC, Intel Xeon).", "r²SCAN optical spectrum in VASP, 4 runs (98 to 102 atoms): 576 to 636 s each on 16 vCPUs (AMD EPYC)."]}